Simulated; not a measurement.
{"formula": "Mo", "space_group": "Im-3m", "property": "sound speeds, the Debye temperature, and rough estimates of the thermal conductivity", "method": {"name": "Christoffel's equation for sound, starting from the crystal as relaxed in AM05", "program": "VASP 6.6.1", "run_in": "AM05", "by_quantity": ["Debye temperature, longitudinal speed of sound, transverse speed of sound: AM05, from the elastic constants"], "in_general": "The elastic constants, from strained cells in the ground state's own method, give the speeds and the Debye temperature. Cahill's model gives the conductivity of a glass, and Slack's formula a rough one for the crystal, with no scattering calculated and the anharmonicity guessed from Poisson's ratio. In our test on 51 measured crystals, with r²SCAN's elastic constants, Slack's was typically off by a factor of 2.6, either way. The ground state's own program gives the stresses. Our own scripts fit the elastic constants to them, and apply the published formulas."}, "structure": {"cell": {"a": 3.126}, "sites": [["Mo", "2a", 0, 0, 0]], "relaxed_in": "AM05", "starting_structure": "a measured one from the Crystallography Open Database"}, "values": {"longitudinal_sound_speed_of_a_polycrystal_in_km/s": 6.61, "shear_sound_speed_of_a_polycrystal_in_km/s": 3.52, "Debye_mean_of_the_sound_speeds_in_km/s": 3.92, "highest_sound_speed_in_any_direction_in_km/s": 6.95, "lowest_sound_speed_in_any_direction_in_km/s": 3.24, "acoustic_impedance_of_a_polycrystal_in_MRayl": 69.0, "Debye_temperature_from_the_elastic_constants_in_K": 470, "least_lattice_thermal_conductivity_at_300_K_by_Cahill's_model_in_W/(m_K)": 1.04, "lattice_thermal_conductivity_at_300_K_by_Slack's_formula_in_W/(m_K)": null}, "notes_on_the_results": {"notes": ["Sound, from the elastic constants by VASP's AM05: in a polycrystal 6.61 km/s lengthwise and 3.52 in shear, from a bulk modulus of 284 GPa, a shear modulus of 129 GPa and a density of 10.43 g/cm³. Its acoustic impedance is 69.0 MRayl.", "The three waves' speeds in km/s are 6.95, 3.24 and 3.24 along a. Over all directions they range from 3.24 to 6.95.", "Debye temperature: 470 K, from a mean speed of 3.92 km/s, which is over the single crystal's directions and weights the slowest waves most.", "Cahill's model gives 1.04 W/(m K) at 300 K for the conductivity that its lattice would have as a glass, which is roughly the least that it could have.", "In AM05 it is a metal, whose electrons carry and scatter heat, so Slack's estimate is left out."]}, "run_times": {"this_calculation": ["The learned potential PET-OMat, finite-difference Hessian to precondition DFT's relaxation, 2 runs (1 atom): 1 s each on 4 vCPUs (Intel Xeon).", "VASP, AM05 relaxation in a fixed cell for the elastic constants, 2 runs (1 atom, 30×30×30 k-mesh, 1 step): 66 to 70 s each on 16 vCPUs.", "Together these used 36 vCPU-minutes."]}}